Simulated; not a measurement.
{"formula": "Ca4EuO(BO3)3", "space_group": "Cm", "property": "phonon spectrum", "method": {"name": "harmonic phonons by finite displacements in r²SCAN", "program": "Our DFT code for the forces and phonopy 4.13 for the interpolation, with our own scripts for the force constants and sums", "known_error": "In our tests of r²SCAN, 11 of 136 crystals with a measured structure had an imaginary mode, and in 7 crystals whose lowest mode was at 20i to 73i cm⁻¹, VASP's lay within 9 cm⁻¹ of it."}, "notes": ["The LO–TO splitting is from Born charges and ε∞ found by perturbation theory in our DFT code with PBEsol+U, on the crystal as relaxed in PBEsol+U, with a U of 8.8 eV on Eu, so the longitudinal modes and the highest frequency are less sure than the rest.", "The optical frequencies at Γ are without the shift of the longitudinal modes.", "The zone's boundary is listed only where a wave doubles the cell.", "The dispersion's lines are in the reciprocal axes of the conventional cell, and run from Γ up to the wave that doubles the primitive cell. A point with * is interpolated, which is least sure for the lowest branches, and can make a real mode imaginary. At ζ = 0 the longitudinal modes have their shift for that direction. On a superlattice under 10 Å across, a low mode with * can be off by half or more, as one was in our test of HfVGe. Here the interpolation may well make the lowest modes too soft.", "A negative frequency is an imaginary one.", "Wavevectors q are in the reciprocal axes of the conventional cell. After ≡ comes the shortest equivalent one.", "The remaining notes are on the crystal's structure and ground state.", "r²SCAN puts Eu's filled 4f levels too high, which narrows the gap of a compound of divalent Eu or closes it, and its volume can be 5% too small. It also binds trivalent Eu too weakly, by about 0.6 eV for each Eu atom beyond its usual error, in our test against measurement.", "Beside the open 4f shell of trivalent Ce, Eu or Yb, the gap in r²SCAN usually opens at the 4f levels, and was 4 to 8 times too narrow in our tests on five oxides.", "r²SCAN can choose the wrong magnetic order, or give one to a crystal that really has none."], "caution": "Some of these results are doubtful; see the notes after them.", "structure": {"cell": {"a": 8.057, "b": 16.033, "c": 3.567, "beta": 101.4}, "sites": [["Ca", "4b", 0, 0.113, 0], ["Ca", "4b", 0.1246, 0.3168, 0.3321], ["Eu", "2a", 0.3587, 0, 0.6734], ["B", "2a", 0.7336, 0, 0.3737], ["B", "4b", 0.3123, 0.194, 0.7569], ["O", "2a", 0.1841, 0, 0.0874], ["O", "2a", 0.5586, 0, 0.2772], ["O", "4b", 0.1552, 0.17, 0.5595], ["O", "4b", 0.3283, 0.2687, 0.9503], ["O", "4b", 0.32, 0.4255, 0.4212], ["O", "4b", 0.4523, 0.1442, 0.756]], "relaxed_in": "r²SCAN", "starting_structure": "a calculated one from the Open Quantum Materials Database"}, "values": {"has_imaginary_modes": true, "most_imaginary_frequency_cm-1": -28, "most_imaginary_at": "q = (1/3, 1, 0)", "highest_frequency_cm-1": 1359, "optical_frequencies_at_gamma_cm-1": [38, 97, 106, 113, 124, 125, 139, 152, 161, 174, 196, 208, 228, 240, 242, 246, 250, 260, 266, 276, 288, 290, 292, 294, 299, 307, 314, 315, 316, 329, 334, 377, 446, 583, 588, 597, 606, 616, 626, 734, 747, 749, 934, 937, 943, 1220, 1250, 1259, 1291, 1301, 1343], "highest_longitudinal_frequency_at_gamma_cm-1": 1351, "frequencies_at_zone_boundary_cm-1": {"q = (1/2, 1/2, 0)": [35, 61, 78, 83, 89, 97, 115, 125, 127, 132, 149, 162, 180, 190, 197, 220, 231, 245, 248, 259, 262, 263, 265, 276, 286, 295, 299, 307, 311, 315, 320, 333, 341, 380, 395, 475, 584, 588, 599, 610, 617, 628, 734, 748, 749, 935, 936, 944, 1236, 1254, 1258, 1312, 1346, 1359], "q = (1, 0, 0) ≡ (0, 1, 0)": [42, 54, 60, 72, 74, 108, 114, 123, 127, 141, 149, 157, 188, 197, 213, 218, 232, 244, 253, 262, 264, 266, 270, 271, 292, 294, 300, 304, 308, 313, 316, 319, 338, 396, 414, 449, 578, 595, 601, 605, 613, 630, 734, 748, 750, 934, 936, 944, 1239, 1247, 1268, 1312, 1338, 1353], "q = (1/2, 1/2, 1/2)": [53, 78, 99, 121, 123, 134, 151, 156, 163, 178, 190, 192, 202, 214, 220, 227, 244, 249, 255, 260, 275, 280, 283, 289, 294, 301, 302, 309, 313, 319, 330, 339, 347, 377, 399, 464, 574, 594, 597, 604, 606, 613, 768, 770, 771, 931, 932, 936, 1207, 1249, 1254, 1259, 1270, 1271], "q = (1, 0, 1/2) ≡ (0, 1, 1/2)": [56, 86, 101, 126, 131, 133, 141, 153, 166, 173, 188, 189, 197, 209, 211, 235, 238, 242, 264, 266, 277, 283, 286, 287, 291, 299, 302, 311, 315, 320, 324, 336, 351, 387, 395, 462, 573, 592, 601, 601, 609, 613, 768, 770, 771, 931, 932, 937, 1207, 1244, 1256, 1260, 1265, 1278], "q = (0, 0, 1/2)": [63, 69, 101, 119, 128, 140, 142, 176, 179, 183, 185, 194, 197, 203, 206, 228, 230, 246, 260, 263, 276, 279, 285, 286, 293, 293, 306, 309, 315, 327, 332, 338, 352, 371, 402, 465, 573, 591, 596, 608, 609, 611, 768, 769, 771, 931, 933, 936, 1207, 1247, 1256, 1259, 1265, 1275]}, "dispersion_cm-1": {"(ζ, 0, 0)": {"ζ = 0": [0, 0, 0, 38, 98, 106, 115, 124, 125, 139, 152, 161, 181, 196, 208, 229, 241, 246, 246, 253, 262, 266, 278, 288, 290, 292, 298, 299, 307, 314, 315, 329, 334, 377, 397, 488, 583, 588, 597, 607, 616, 628, 734, 747, 750, 935, 937, 943, 1239, 1250, 1291, 1298, 1343, 1343], "ζ = 1/2*": [1, 62, 69, 88, 92, 100, 120, 122, 127, 134, 150, 156, 184, 184, 209, 219, 232, 237, 248, 257, 261, 263, 270, 272, 288, 297, 302, 304, 312, 318, 319, 334, 338, 386, 389, 475, 583, 589, 597, 611, 618, 628, 734, 748, 749, 935, 935, 944, 1239, 1252, 1257, 1312, 1346, 1359], "ζ = 2/3": [-28, 65, 70, 82, 83, 102, 119, 127, 129, 140, 149, 159, 186, 189, 206, 224, 232, 234, 245, 257, 262, 264, 268, 271, 290, 296, 301, 305, 312, 316, 317, 334, 336, 386, 399, 467, 582, 592, 596, 612, 615, 630, 734, 748, 749, 935, 936, 944, 1239, 1250, 1256, 1313, 1349, 1355], "ζ = 1": [42, 54, 60, 72, 74, 108, 114, 123, 127, 141, 149, 157, 188, 197, 213, 218, 232, 244, 253, 262, 264, 266, 270, 271, 292, 294, 300, 304, 308, 313, 316, 319, 338, 396, 414, 449, 578, 595, 601, 605, 613, 630, 734, 748, 750, 934, 936, 944, 1239, 1247, 1268, 1312, 1338, 1353]}, "(0, ζ, 0)": {"ζ = 0": [0, 0, 0, 38, 97, 107, 113, 125, 139, 144, 152, 163, 174, 200, 214, 240, 241, 242, 250, 253, 260, 267, 276, 288, 291, 294, 296, 307, 313, 314, 315, 316, 334, 370, 430, 446, 583, 591, 597, 606, 617, 626, 734, 749, 749, 935, 937, 943, 1220, 1259, 1289, 1301, 1335, 1351], "ζ = 1/2*": [29, 40, 50, 68, 82, 91, 115, 120, 132, 139, 155, 167, 179, 202, 209, 231, 239, 245, 248, 255, 265, 266, 272, 280, 292, 294, 297, 302, 311, 314, 316, 318, 337, 381, 424, 447, 580, 592, 600, 605, 615, 628, 734, 749, 749, 934, 937, 944, 1227, 1256, 1276, 1309, 1337, 1352], "ζ = 1": [42, 54, 60, 72, 74, 108, 114, 123, 127, 141, 149, 157, 188, 197, 213, 218, 232, 244, 253, 262, 264, 266, 270, 271, 292, 294, 300, 304, 308, 313, 316, 319, 338, 396, 414, 449, 578, 595, 601, 605, 613, 630, 734, 748, 750, 934, 936, 944, 1239, 1247, 1268, 1312, 1338, 1353]}, "(0, 0, ζ)": {"ζ = 0": [0, 0, 0, 38, 100, 106, 115, 124, 125, 139, 152, 161, 181, 196, 208, 229, 241, 243, 246, 253, 266, 268, 285, 290, 291, 292, 294, 299, 307, 315, 316, 329, 332, 377, 443, 452, 583, 588, 597, 608, 616, 626, 738, 747, 767, 935, 937, 943, 1220, 1250, 1283, 1291, 1302, 1343], "ζ = 1/4*": [23, 68, 71, 108, 117, 126, 136, 144, 159, 167, 180, 186, 203, 209, 215, 226, 232, 237, 238, 249, 262, 264, 281, 281, 288, 297, 306, 306, 312, 316, 325, 337, 350, 376, 425, 454, 577, 593, 594, 607, 613, 619, 753, 760, 770, 932, 933, 940, 1215, 1250, 1264, 1270, 1288, 1309], "ζ = 1/2": [63, 69, 101, 119, 128, 140, 142, 176, 179, 183, 185, 194, 197, 203, 206, 228, 230, 246, 260, 263, 276, 279, 285, 286, 293, 293, 306, 309, 315, 327, 332, 338, 352, 371, 402, 465, 573, 591, 596, 608, 609, 611, 768, 769, 771, 931, 933, 936, 1207, 1247, 1256, 1259, 1265, 1275]}}, "density_of_states": {"bin_width_cm-1": 100, "percent_of_modes": [7, 17, 24, 15, 3, 5, 6, 6, 0, 6, 0, 0, 9, 2], "percent_imaginary": 0.1}, "mean_frequency_cm-1": null, "zero_point_energy_meV_per_atom": null, "vibrational_entropy_J_per_K_mol_atoms": null, "isochoric_heat_capacity_J_per_K_mol_atoms": null}, "ground_state": {"method": "r²SCAN", "program": "our DFT code", "energy_above_hull_meV_per_atom": 0, "magnetic_order": "ferromagnetic", "kind_of_order_is_decided_in_this_method": false}, "notes_on_the_results": {"notes": ["The force constants are from frozen waves at 6 distinct wavevectors, on a superlattice that is at least 7 Å across. One more wave was calculated, where the interpolation was imaginary.", "There are imaginary modes at 1 of the 7 wavevectors that were calculated. The lowest calculated mode is 28i cm⁻¹ at q = (1/3, 1, 0). It has 48% of its kinetic energy on O, 31% on Ca and 16% on Eu. O moves furthest. So the crystal would distort at 0 K, unless zero-point motion prevents it. Heat can make such a structure stable, which harmonic phonons can't show.", "The sums over the modes don't count as values, since they need every mode to be real. With every imaginary mode taken as a real one of the same size, the sums over the zone give a mean frequency of 459 cm⁻¹, a zero-point energy of 85.3 meV per atom, and at 298 K an entropy of 18.5 and a heat capacity of 17.2 J/(K·mol of atoms). The lowest gap in the spectrum runs from 356 to 370 cm⁻¹.", "The forces are those of its calculated ferromagnetic order at 0 K.", "The remaining notes are on the crystal's structure and ground state.", "Its Eu has a moment of about 6 μB, which marks it as trivalent, or nearly so. The real trivalent ion has no moment in its ground state, since its orbital moment, which is left out here, cancels its spin. r²SCAN also puts its one empty majority-spin 4f level at or just above the Fermi level, which closes any real gap or makes it far too narrow.", "The magnetic order is undecided, since the lowest states are too close to rank with confidence."]}, "run_times": {"this_property": ["Our DFT code, r²SCAN single point, 313 runs (spin-polarised): from 46 s (18 atoms, 320 k-points) to 6.5 min (36 atoms, 160 k-points) on 16 vCPUs, summing to 12 h.", "Our DFT code, PBEsol+U single point, 4 runs (18 atoms, spin-polarised): from 15 s (24 k-points, light settings) to 27 s (48 k-points) on 4 vCPUs (AMD EPYC), summing to 78 s.", "Our DFT code, PBEsol+U single point (18 atoms, 192 k-points, spin-polarised): 21 s on 16 vCPUs (AMD EPYC).", "Our DFT code, PBEsol+U search for the lowest filling of the orbitals, 2 runs (18 atoms, 10 k-points, spin-polarised, light settings): 15 to 40 s each on 4 vCPUs (AMD EPYC).", "Our DFT code, PBEsol+U relaxation (18 atoms, 48 k-points, spin-polarised, 5 steps): 15 s on 16 vCPUs (AMD EPYC).", "Our DFT code, PBEsol+U single point with band energies, 2 runs (18 atoms, 192 k-points, spin-polarised): 25 s (bands at 34 k-points) and 36 s (bands at 97 k-points) on 16 vCPUs (AMD EPYC).", "Our DFT code, PBEsol+U DFPT permittivity and Born charges with their ground state (18 atoms, 81 k-points, 160-point k-mesh for the field's response in a reduced basis, spin-polarised): 3.7 min on 16 vCPUs (AMD EPYC).", "phonopy, phonon spectrum and thermal properties from given force constants (18 atoms): 10 s on 4 vCPUs (AMD EPYC).", "phonopy, phonon density of states from given force constants (18 atoms): 5 s on 4 vCPUs (AMD EPYC).", "phonopy, phonon dispersion from given force constants (18 atoms): 2 s on 4 vCPUs (AMD EPYC).", "Together these used 191 vCPU-hours."]}}